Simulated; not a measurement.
{"formula": "Bi12GeO20", "space_group": "I23", "property": "Seebeck coefficient against doping and temperature", "of": {"carriers": "electrons"}, "method": {"name": "Boltzmann equation at a constant relaxation time, on r²SCAN's bands with spin–orbit coupling", "program": "The DFT code and BoltzTraP2 26.3.1"}, "notes": ["BoltzTraP2 interpolated the bands from 55 k-points that symmetry leaves distinct, and misses further points near the edges by about 2 meV.", "Each mass is that of one parabolic band with as many electrons and the same conductivity or Seebeck coefficient.", "While one sign of carrier conducts, the coefficient depends on how the relaxation time changes with energy, and not on its length. The second set of values has scattering in proportion to the density of states, which in doped crystals missed measurements by more, nearly always falling short, and sometimes had the wrong sign.", "The highest power factor is sought among the dopings of 10¹⁷ to 10²¹ per cm³ that give the coefficient the carriers' own sign, and leave the Fermi level within 0.5 eV of the gap.", "Doping only moves the Fermi level in the static crystal's bands, which is crude at 10²¹ per cm³. Phonon drag and polarons are left out, and whether the crystal can be so doped or so heated isn't calculated.", "The remaining notes are on the crystal's structure and ground state.", "With spin–orbit coupling a gap in r²SCAN is usually too narrow, so it needn't be nearer the real one than the gap without."], "caution": "Some of these results are doubtful; see the notes after them.", "values": {"net_doping_per_cm3": [1e+18, 1e+19, 1e+20, 1e+21], "seebeck_coefficient_microvolt_per_K": {"300 K": [-541, -344, -160, -43], "600 K": [-632, -434, -241, -78], "900 K": [-681, -483, -287, -106]}, "seebeck_coefficient_with_scattering_by_density_of_states_microvolt_per_K": {"300 K": [-489, -293, -118, 1], "600 K": [-579, -381, -190, -37], "900 K": [-632, -434, -239, -75]}, "conductivity_over_relaxation_time_1e18_per_ohm_m_s": {"300 K": [0.029, 0.28, 2.5, 17], "600 K": [0.022, 0.22, 2.1, 15], "900 K": [0.018, 0.17, 1.7, 13]}, "fermi_level_above_the_conduction_band_bottom_eV": {"300 K": [-0.1, -0.04, 0.03, 0.19], "600 K": [-0.27, -0.15, -0.02, 0.17], "900 K": [-0.45, -0.27, -0.09, 0.15]}, "conductivity_mass_in_electron_masses": {"300 K": [0.98, 1.0, 1.1, 1.7], "600 K": [1.3, 1.3, 1.4, 1.9], "900 K": [1.6, 1.6, 1.7, 2.2]}, "seebeck_mass_in_electron_masses": {"300 K": [1.4, 1.4, 1.4, 1.5], "600 K": [1.5, 1.5, 1.5, 1.4], "900 K": [1.4, 1.4, 1.4, 1.3]}, "highest_power_factor_over_relaxation_time_1e10_W_per_m_K2_s": {"300 K": 6.5, "600 K": 14, "900 K": 19}, "doping_at_that_power_factor_per_cm3": {"300 K": 1e+20, "600 K": 3e+20, "900 K": 4e+20}, "seebeck_coefficient_at_that_power_factor_microvolt_per_K": {"300 K": -160, "600 K": -165, "900 K": -178}, "gap_of_these_bands_eV": 2.62}, "structure": {"cell": {"a": 10.191}, "sites": [["Bi", "24f", 0.0165, 0.1762, 0.6813], ["Ge", "2a", 0, 0, 0], ["O", "8c", 0.1004, 0.1004, 0.1004], ["O", "8c", 0.3049, 0.3049, 0.3049], ["O", "24f", 0.0127, 0.3663, 0.2514]], "relaxed_in": "r²SCAN", "starting_structure": "a measured one from the Crystallography Open Database"}, "ground_state": {"method": "r²SCAN", "program": "dft", "energy_above_hull_meV_per_atom": 0, "magnetic_order": "none"}, "notes_on_the_results": {"notes": ["The bands have a gap of 2.62 eV, against a gap of 2.94 eV without spin–orbit coupling.", "Within 0.3 eV of their bottom, the conduction bands have minima at a point near k = (0.67, 0, 0) (6 valleys, with one spin) and at H (one valley, 0.09 eV higher). Here k is in the reciprocal axes of the conventional cell. Valleys with a barrier of under 15 meV between them count as one. Where the coupling parts the spins, a valley that is named for a point may lie beside it.", "The remaining notes are on the crystal's structure and ground state.", "The ground state's band edges weren't searched for again with spin–orbit coupling, so its gap with that may be too wide.", "Without spin–orbit coupling, a wide gap in r²SCAN of an oxide of Bi is typically within about 10% of the measured edge of absorption."], "on_the_method": {"known_error": "In our only tests with gaps over 1 eV in r²SCAN, on three oxides and TiCoSb, whose gaps reach 2.2 eV, it fell short of all 14 measured coefficients, typically by a third."}}, "run_times": {"this_property": ["r²SCAN+SOC single point with band energies, 3 runs (33 atoms, 3×3×3 k-mesh): from 41 s (bands at 4 k-points) to 3.0 min (bands at 76 k-points) on 16 vCPUs (AMD EPYC), summing to 4.4 min.", "BoltzTraP2, band interpolation and Boltzmann transport (33 atoms, 40 bands, 55 irreducible k-points): 5 s on 4 vCPUs (AMD EPYC).", "BoltzTraP2, band interpolation and search for valleys (33 atoms, 40 bands, 55 irreducible k-points): 2 s on 4 vCPUs (AMD EPYC).", "Together these used 71 vCPU-minutes."]}}